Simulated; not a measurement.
{"formula": "AgBiOF2", "space_group": "Cmcm", "property": "elastic stiffness", "method": {"name": "r²SCAN, from the stresses under strains of about 1% with the atoms relaxed, at 0 K", "program": "dft", "known_error": "In our tests of r²SCAN on semiconductors and insulators without moments, the bulk modulus was typically 6% from the measured one (167 crystals), and the shear modulus 4%, mostly too high (57)."}, "notes": ["The constants are the independent ones, in Voigt's notation, with x along a and y in the plane of a and b.", "The first three moduli are a polycrystal's, as Hill's means of Reuss's and Voigt's bounds, and they give the sound speeds and the Debye temperature. The hydrostatic bulk modulus is a single crystal's, in the limit of zero pressure. The minimum conductivity is Cahill's estimate of what vibrations alone would carry in the same solid fully disordered, at high temperature, and isn't the crystal's.", "An elastically stable crystal can still have unstable vibrations.", "The values leave out spin–orbit coupling.", "The remaining notes are on the crystal's structure and ground state.", "r²SCAN puts Cu's and Ag's filled d levels too high, so such a compound's gap is typically 1 to 2 eV too narrow, and can close.", "With spin–orbit coupling a gap in r²SCAN is usually too narrow, so it needn't be nearer the real one than the gap without."], "structure": {"cell": {"a": 3.524, "b": 12.057, "c": 7.267}, "sites": [["Ag", "4a", 0, 0, 0], ["Bi", "4c", 0, 0.2792, 0.25], ["O", "4c", 0, 0.8924, 0.25], ["F", "8f", 0, 0.3336, 0.5532]], "relaxed_in": "r²SCAN", "starting_structure": "a calculated one from the Open Quantum Materials Database"}, "values": {"bulk_modulus_GPa": 76.5, "shear_modulus_GPa": 28.5, "young_modulus_GPa": 76.0, "poisson_ratio": 0.33, "elastically_stable": true, "elastic_constants_GPa": {"C11": 136, "C12": 57.4, "C13": 68.1, "C22": 80.6, "C23": 55.3, "C33": 146, "C44": 31.6, "C55": 31.2, "C66": 23.1}, "density_g_per_cm3": 7.98, "hydrostatic_bulk_modulus_GPa": 72.5, "bulk_modulus_bounds_GPa": [72.5, 80.4], "shear_modulus_bounds_GPa": [27.6, 29.3], "universal_anisotropy_index": 0.41, "bulk_over_shear_modulus": 2.69, "young_moduli_along_x_y_z_GPa": [87.4, 50.1, 99.2], "linear_compressibilities_along_x_y_z_per_TPa": [2.34, 9.17, 2.29], "longitudinal_sound_speed_km_per_s": 3.79, "transverse_sound_speed_km_per_s": 1.89, "mean_sound_speed_km_per_s": 2.12, "debye_temperature_K": 253, "minimum_lattice_thermal_conductivity_W_per_m_K": 0.68}, "ground_state": {"method": "r²SCAN", "program": "dft", "energy_above_hull_meV_per_atom": 28, "magnetic_order": "none"}, "run_times": {"this_property": ["r²SCAN relaxation in a fixed cell for the elastic constants, 6 runs (10 atoms, 120 k-points): from 8 s (5 steps) to 12 s (7 steps) on 16 vCPUs (AMD EPYC), summing to 62 s.", "r²SCAN relaxation in a fixed cell for the elastic constants (10 atoms, 120 k-points, 1 step): 12 s on 4 vCPUs (AMD EPYC).", "Together these used 17 vCPU-minutes."]}}